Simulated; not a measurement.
{"what": "the Si 2p XPS line, atom by atom", "series": ["the Si 2p line in this stack, by the atom's bonds and depth, with typical atoms of the commonest and the most unlike bondings", "the core lines of monoclinic HfO₂(001) on amorphous SiO₂ and of stacks of the same bonding, by the share of Zr among Hf and Zr"], "stack": "monoclinic HfO₂(001) on amorphous SiO₂", "model": "The clean cell has 267 atoms and is 11.5 × 11.6 Å in the plane. It repeats 13 Å of monoclinic HfO₂ and 14 Å of amorphous SiO₂, with no vacuum. The periodic stack has 13 Å of monoclinic HfO₂(001), at its own lattice, and 14 Å of amorphous SiO₂, with two abrupt interfaces and no hydrogen. The glass was melted and quenched between the crystal's faces, with springs to keep the crystal whole, on the learned potential NEP89, and then annealed on the learned potential PET-MAD, while a restraint kept the layers from polarising along the normal. This one was chosen from 8 that r²SCAN relaxed, by their energies, gaps, built-in fields and odd coordinations. r²SCAN aged it by keeping whichever of 377 local disturbances lowered it, and relaxed its atoms and its period. It is one model of many possible local structures.", "method": "XPS binding energies by ΔSCF in VASP 6.6.1, with plane waves to 420 eV and PAW potentials, in the screened hybrid HSE06, the meta-GGA r²SCAN and the GGA PBEsol, each self-consistent. A binding energy is the total energy with one core electron taken from one atom, less the ground state's, with the atoms held. The valence electrons relax about the hole. The hole is spherical and has no spin, and the other core electrons are frozen, so there are no multiplets, spin–orbit splittings, satellites or widths. The structures were relaxed beforehand in our DFT code's HSE06. The runs have the one k-point (¼, ¼, ¼). The electron leaves the cell, and the hole's periodic images are removed by this study's own solution of Komsa and Pasquarello's model, with the layers' calculated optical permittivities. That leaves a lone hole at its nearest interface, with the thick layer on each side going on for ever, and with any layer of under 8.5 Å between them as it is. No layer has free carriers. The PAW files are Hf_sv_GW, O and Si_GW. VASP's warning from BRMIX comes once, as a charged cell's run starts from neutral atoms' densities, and is harmless there. Where mixing didn't settle, a run went on by direct minimisation, and any error from FEXCP is that first try's.", "known_errors": "Against measurements, this study's HSE06 values (r²SCAN's at metals) were off on average by 0.32 eV (28.4%) in 55 shifts of atoms at interfaces or defects (with the right sign in 50 of the 51 of 0.3 eV or more), 0.33 eV (12.1%) in 16 shifts between layers (with the right sign in 16 of the 16 of 0.3 eV or more) and 0.42 eV (42% of a typical shift of 1 eV) in 38 lines counted from another element's or from a metal's Fermi level. Our marks are 25% with nine right signs in ten for each of the first two groups, and 0.5 eV for the third. By those, the first misses. Without GeO₂'s values, whose miss led us to change Ge's PAW file, the first group was 0.29 eV (26.6%) off, and the first misses. 49 more measured values have no calculated one. A measured peak's assignment to a bonding is itself often inferred, and some were measured on another shell, as Ga's and Ge's 3d. Of the shifts in the first two groups, Si's 36 were 0.20 eV (10.8%) off. As a test of the frozen core, HSE06's shifts between gas molecules were set against all-electron ΔSCF in PySCF: Si 2p was, on average over 5 shifts, 0.26 eV (12%) too large. In r²SCAN, a cell of twice the area moved six shifts in three clean stacks by up to 0.04 eV (4% of a shift of 1 eV), and a 4 × 4 mesh of k-points by up to 0.01. A shift between two layers includes this model's interface dipole. Its error can only be judged from the band offsets, which have the functional's own error too. In our DFT code's HSE06 its barrier for holes from monoclinic HfO₂ into amorphous SiO₂, as a mean over its interfaces, is 0.44 eV (43%) under the median of 2 laboratories' measurements.", "conventions": "A shift is positive where the binding energy is higher, and counts from a layer's mean line in the clean stack: Si 2p from that of the amorphous SiO₂. A mean line is that of the layer's regular inner atoms, with their mean initial state and the mean screening of up to three of them. A shift's initial-state part is that of the core's Kohn–Sham level in the ground state, and its final-state part is the rest, which comes from how the hole is screened. Each binding energy is calculated as a difference from the same line in a gas, and put on an absolute scale by the measured Si 2p at 107.3 eV in SiH₄ (as given in Ozaki, arXiv:1607.05544, 2016). A shift uses no measured value. The valence edge of monoclinic HfO₂ is its bulk's, at the layer's middle in the clean stack, in each functional's own bands, and a crystal's includes spin–orbit coupling. Its distance from this cell's last filled level is our DFT code's, with r²SCAN's for PBEsol. A measurement from the Fermi level is higher by that level's height over the edge. An IAO charge is an atom's charge in our DFT code's intrinsic atomic orbitals, in HSE06, without the hole. Atoms keep their numbers in the clean stack. A depth counts from the plane that divides two layers, which an interface's own atoms can lie on either side of. Interface 1 is monoclinic HfO₂(001) under amorphous SiO₂. Interface 2 is monoclinic HfO₂(001) over amorphous SiO₂.", "mean_lines": [{"line": "Si 2p", "layer": "amorphous SiO₂", "inner_atoms": 20, "of_which_a_hole_counts_in_the_mean": 3, "shift_eV": "the zero", "Si 2p binding energy from the valence edge of monoclinic HfO₂, eV": {"HSE06": 100.25, "r²SCAN": 100.96, "PBEsol": 101.05}, "standard_deviation_of_their_initial_state_shifts_in_PBEsol_eV": 0.18, "slope_of_the_layer's_initial_state_shifts_along_z_in_PBEsol_eV_per_nm": 0.07, "part of the line that is screening by the other layers, in the continuum model, eV": -0.1}], "atoms_with_a_hole": [{"atom": "Si157", "place": "0.6 Å into the amorphous SiO₂ from interface 1", "bonds_angstrom": {"O255": 1.614, "O194": 1.619, "O133": 1.628, "O141": 1.641}, "iao_charge": 1.75, "Si 2p shift, eV": {"HSE06": -0.56, "r²SCAN": -0.6, "PBEsol": -0.59}, "parts_of_PBEsol's_shift_eV": {"initial_state": -0.03, "final_state": -0.56}}, {"atom": "Si153", "place": "5.7 Å into the amorphous SiO₂ from interface 1", "bonds_angstrom": {"O264": 1.612, "O259": 1.616, "O219": 1.627, "O261": 1.639}, "iao_charge": 1.86, "Si 2p shift, eV": {"HSE06": 0.21, "r²SCAN": 0.2, "PBEsol": 0.2}, "parts_of_PBEsol's_shift_eV": {"initial_state": 0.22, "final_state": -0.02}}, {"atom": "Si175", "place": "5.8 Å into the amorphous SiO₂ from interface 1", "bonds_angstrom": {"O254": 1.604, "O246": 1.605, "O196": 1.608, "O250": 1.615}, "iao_charge": 1.85, "Si 2p shift, eV": {"HSE06": -0.21, "r²SCAN": -0.21, "PBEsol": -0.19}, "parts_of_PBEsol's_shift_eV": {"initial_state": -0.2, "final_state": 0.01}}, {"atom": "Si185", "place": "6.7 Å into the amorphous SiO₂ from interface 1", "bonds_angstrom": {"O206": 1.605, "O147": 1.619, "O250": 1.62, "O140": 1.65}, "iao_charge": 1.85, "Si 2p shift, eV": {"HSE06": 0.03, "r²SCAN": 0.03, "PBEsol": 0.05}, "parts_of_PBEsol's_shift_eV": {"initial_state": 0.03, "final_state": 0.02}}], "agreement_of_the_functionals_on_those_shifts": {"margin": 0.1, "all methods": {"on_each_atom's_sign": {"agree": 3, "disagree": 0, "too_close_to_tell": 1}, "on_each_pair's_order": {"agree": 6, "disagree": 0}}, "r²SCAN against HSE06": {"on_each_atom's_sign": {"agree": 3, "disagree": 0, "too_close_to_tell": 1}, "on_each_pair's_order": {"agree": 6, "disagree": 0}, "mean_difference": -0.0125, "mean_absolute_difference_as_percent_of_the_mean_size": 5.0, "mean_absolute_difference_in_changes_between_atoms_as_percent_of_their_mean_size": 5.1}, "PBEsol against HSE06": {"on_each_atom's_sign": {"agree": 3, "disagree": 0, "too_close_to_tell": 1}, "on_each_pair's_order": {"agree": 6, "disagree": 0}, "mean_difference": 0.0, "mean_absolute_difference_as_percent_of_the_mean_size": 7.9, "mean_absolute_difference_in_changes_between_atoms_as_percent_of_their_mean_size": 7.1}}, "PBEsol's initial-state shifts of all the Si atoms, with no hole": [{"layer": "amorphous SiO₂", "bonded_to": "four O", "atoms": 39, "mean_eV": -0.05, "range_eV": [-0.61, 0.49]}], "median minutes for one hole on 32 CPUs, with each functional starting from the last one's orbitals": {"PBEsol": 5.1, "r²SCAN": 5.0, "HSE06": 33.2}, "run_times": ["single points of the ground state in VASP, in PBEsol, then r²SCAN, then HSE06 (267 atoms): 5,537 s on 32 vCPUs (AMD EPYC).", "single points with a core hole in VASP, in PBEsol, then r²SCAN, then HSE06, 4 runs (267 atoms): 2,412 to 3,985 s each on 32 vCPUs (AMD EPYC, Intel Xeon)."]}